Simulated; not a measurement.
{"formula": "Ce2PS", "space_group": "I4_1/amd", "property": "plasma frequency and Fermi velocity", "method": {"name": "r²SCAN", "program": "The DFT code and BoltzTraP2 26.3.1", "known_error": "In our tests on 28 metals, its plasma frequencies missed the measured ones by 13% in the median and were mostly too high, most of all in the magnets Fe and FeSn, at 1.7 and 2.6 times the measured."}, "notes": ["BoltzTraP2 interpolated the bands from 278 irreducible k-points. The sums over the Fermi surface are at 300 K, without spin–orbit coupling. The plasma frequency is Drude's, unscreened. All electrons are taken to have one mean free path λ, which isn't calculated. Correlations that make electrons heavier are left out.", "These are the figures of the magnetic order that is given, and can change much with that order.", "Where Ce's 4f states lie at the Fermi level, their correlation can make the real velocity and plasma frequency far lower.", "The remaining notes are on the crystal's structure and ground state.", "r²SCAN leaves the 4f electron of trivalent Ce at the Fermi level, which can make an insulator a metal. A partly filled 4f shell has several states in r²SCAN, and a calculation can end in one that is up to 0.1 eV per atom above the lowest.", "r²SCAN can give a metal moments that are too large, or that the real one lacks, and can choose the wrong order."], "caution": "The crystal's structure or ground state is in some doubt; see the notes after the results.", "structure": {"origin_choice": 2, "cell": {"a": 5.879, "c": 11.773}, "sites": [["Ce", "8e", 0, 0.25, 0.1226], ["P", "4a", 0, 0.75, 0.125], ["S", "4b", 0, 0.25, 0.375]], "relaxed_in": "r²SCAN", "starting_structure": "a calculated one, made by putting other elements into a structure from the Materials Project or the Crystallography Open Database and relaxing it with the learned potential PET-OMat"}, "values": {"plasma_frequency_eV": 3.49, "rms_fermi_velocity_1e5_m_per_s": 4.86, "resistivity_times_mean_free_path_1e-16_ohm_m2": 20.5, "lowest_plasma_frequency_eV": 3.18, "highest_plasma_frequency_eV": 3.63, "resistivity_times_mean_free_path_along_best_axis_1e-16_ohm_m2": 18.7, "resistivity_times_mean_free_path_along_worst_axis_1e-16_ohm_m2": 25.3}, "ground_state": {"method": "r²SCAN", "program": "dft", "energy_above_hull_meV_per_atom": 0, "magnetic_order": "antiferromagnetic", "kind_of_order_is_decided_in_this_method": false}, "notes_on_the_results": {"notes": ["The plasma frequency is 3.63 eV in the ab plane and 3.18 along c, with a root mean square of 3.49. On their own k-mesh, these sums have 0.50 states per eV and atom at the Fermi level.", "The resistivity times λ is 18.7 × 10⁻¹⁶ Ω m² in the ab plane and 25.3 along c, with a harmonic mean of 20.5.", "The remaining notes are on the crystal's structure and ground state.", "The magnetic order is undecided, since the lowest states are too close to rank with confidence."]}, "run_times": {"this_property": ["r²SCAN single point with band energies, 5 runs (8 atoms, 432 k-points, spin-polarised): from 41 s (bands at 46 k-points) to 1.8 min (bands at 278 k-points) on 16 vCPUs (Intel Xeon), summing to 6.6 min.", "BoltzTraP2, band interpolation and Boltzmann transport, 3 runs (8 atoms, 12 bands): from 5 s (46 irreducible k-points) to 8 s (105 irreducible k-points) on 4 vCPUs (AMD EPYC), summing to 19 s.", "Together these used 1.8 vCPU-hours."]}}